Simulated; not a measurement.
{"formula": "La2Pt4CuSb3", "space_group": "P-4m2", "property": "orbital make-up of the electronic states", "method": {"name": "r²SCAN, with Löwdin's projections of the states", "program": "our DFT code", "known_error": "In our tests on 61 crystals, our DFT code and VASP agreed within 0.05 eV on a centre and 1 point on a share nine times in ten, but another choice of orbitals often changes a share by 10 to 60% of itself, and typically moves a centre by 0.1 eV, or by 0.3 for an early metal's d and 0.7 for a metal's p."}, "notes": ["Our DFT code projects the states on free atoms' orbitals, made orthogonal by Löwdin's method, and our own script averages over energy, so counts and shares are approximate.", "A shell's centre is the mean energy of the middle 80% of its filled states, over all its element's atoms, and its marks are the means around their 10% and 90% points. Its count includes its share of the bonds, so a formally empty shell has one too.", "Energies are from the Fermi level, and states are counted down to −12 eV, or −17 for La 5d, Sb 5s and Sb 5p. A shell may have gaps between its marks, so its centre is a mean and needn't be a level. Weight in a distant band can pull a mark far out, and the centre too.", "Densities of states are of both spins, and are converged to about 5%, except beside narrow peaks and in dips. Those at the Fermi level are averaged over about 0.1 eV, so beside a steep edge they take in its tail.", "The rest of the states lies in shells that aren't named, such as most elements' outer s, or in no orbital, as between the atoms. Most metals' empty p shells aren't projected on, so their neighbours' counts and shares take in part of that weight.", "The d shell of La is wide enough to take in part of the neighbours' states, so its weight in the filled states and at the Fermi level can be too high.", "The f shell of La is empty in the free atom, so its count is mixed in from other states, and its weight in the filled states and at the Fermi level depends much on the projection.", "These states are calculated without spin–orbit coupling, which would split Pt 5d and Sb 5p."], "structure": {"cell": {"a": 4.586, "c": 10.332}, "sites": [["La", "2g", 0, 0.5, 0.2491], ["Pt", "1a", 0, 0, 0], ["Pt", "1b", 0.5, 0.5, 0], ["Pt", "2g", 0, 0.5, 0.6169], ["Cu", "1c", 0.5, 0.5, 0.5], ["Sb", "1d", 0, 0, 0.5], ["Sb", "2g", 0, 0.5, 0.8671]], "relaxed_in": "r²SCAN", "starting_structure": "a calculated one from the Alexandria database"}, "values": {"filled_shells": {"La 5d": {"electrons_per_atom": 2.2, "centre_eV": -2.66, "lower_mark_eV": -7.6, "upper_mark_eV": -0.3}, "La 4f": {"electrons_per_atom": 0.2, "centre_eV": -2.01, "lower_mark_eV": -5.1, "upper_mark_eV": -0.2}, "Pt 5d": {"electrons_per_atom": 9.1, "centre_eV": -3.62, "lower_mark_eV": -5.4, "upper_mark_eV": -1.6}, "Cu 3d": {"electrons_per_atom": 9.8, "centre_eV": -2.48, "lower_mark_eV": -4.0, "upper_mark_eV": -1.5}, "Sb 5s": {"electrons_per_atom": 1.5, "centre_eV": -10.47, "lower_mark_eV": -11.4, "upper_mark_eV": -4.6}, "Sb 5p": {"electrons_per_atom": 3.4, "centre_eV": -4.16, "lower_mark_eV": -6.4, "upper_mark_eV": -0.9}}, "states_at_the_fermi_level_per_eV_per_atom": 0.39, "mean_states_per_eV_per_atom_in_ranges_from_the_fermi_level": {"−1.5 to 0 eV": 0.59, "−0.3 to 0 eV": 0.49, "0 to 0.3 eV": 0.33, "0 to 1.5 eV": 0.4}, "shares_at_the_fermi_level_percent": {"La 5d": 30, "Pt 5d": 25, "Sb 5p": 22, "La 4f": 5, "Cu 3d": 3, "Sb 5s": 2, "the rest": 13}, "states_at_the_fermi_level_per_eV_per_atom_of_its_element": {"La 5d": 0.58, "La 4f": 0.094, "Pt 5d": 0.24, "Cu 3d": 0.11, "Sb 5s": 0.027, "Sb 5p": 0.28}}, "ground_state": {"method": "r²SCAN", "program": "our DFT code", "energy_above_hull_meV_per_atom": 21, "magnetic_order": "none"}, "notes_on_the_results": {"notes": ["Within 1.5 eV of the Fermi level the density of states, per eV and atom and averaged over about 0.1 eV, is highest (0.85) at −1.05 eV. Within 1.5 eV of the Fermi level it is lowest (0.31) at +0.25 eV."]}, "run_times": {"this_property": ["Our DFT code, r²SCAN single point with density of states (10 atoms, 256 k-points, 1,372-point k-mesh for the density of states): 41 s on 16 vCPUs (AMD EPYC)."]}}